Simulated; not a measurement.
{"material": "I4/mmm In(101) on C2/c Ta₂O₅(100)", "family": "metals on semiconductors and insulators", "design": {"substrate": "Ta2O5", "film": "In", "fit": 1}, "method": "One abrupt interface between two stoichiometric slabs in vacuum, at 0 K, with the film strained to the substrate. Indices are on the axes of each space group's standard setting. Each crystal was relaxed beforehand in r²SCAN+rVV10 in VASP. The learned potential PET-MAD ranked its faces and endings, and with D3 chose the arrangement, and but for magnetic metals and some other magnets set the film's thinning and inner displacements and each slab's far face, which DFT holds as they are. r²SCAN+rVV10 in our DFT code (PAW, 480 eV, dipole correction) relaxed up to 6 Å on each side of the interface, and the same atoms of each slab alone, for up to three pairs of endings. The values are those of the pair with the highest work of separation less the cost of its two cuts, which is the potential's less what the bare slabs gain in DFT. Band edges are those of the unstrained bulk crystals in HSE06, plus any spin–orbit shift from r²SCAN in VASP, lined up by the atoms' potentials in each slab's middle, and followed to the interface along any field there.", "check_against_measurements": {"summary": "The barriers were compared with published measurements on 249 pairs, whatever face was measured and with a pair's two barriers related by its measured gap, and were 0.45 eV off for electrons and 0.53 for holes (root mean square), with the largest misses on wide gaps. Their differences between two substrates under one metal beat predicting none, though for electrons only narrowly without the gaps of over 5 eV, but those between two metals on one substrate didn't: they were 0.44 eV off against 0.38, though 70% of those measured at 0.2 eV or more had the right sign. The works were compared with those of 62 pairs, mostly from liquid drops on ceramics or glass and then raised by 28% (the median by which the solid metals' calculated surface energies exceed their liquids' measured surface tensions), and were 0.76 J/m² too high on average, most of all on nitrides, SiC and diamond, and their differences were worse than predicting none (1.04 against 0.54 J/m²). The dipole is unchecked. Where two metals' barriers were calculated to differ by 0.65 eV or more, the measured difference was typically a third of that, so a ranking of metals is the calculation's, and may not hold in real contacts. The 25 electron barriers that were calculated at 0.6 eV or less, with 1.5 eV or more for holes, were 0.5 eV too low on average. About a fifth of the library was added after this comparison: most of its magnets, ordered alloys and semimetals, every crystal of over 24 atoms, and those with Pr, Nd or a noble gas. Eleven electron barriers with those metals, seven of them Cr's, were then 0.77 eV off, or 0.43 without Cr on BN, which was 2.2 eV too low. Three more were stopped unfinished.", "properties": {"electron barrier": {"bar": "missed, with an error in a change of substrate of 0.63 eV, against a bar of 0.40 and 1.31 for predicting no change", "least_change_taken_as_resolved": "0.65 eV"}, "hole barrier": {"bar": "missed, with an error in a change of substrate of 0.80 eV, against a bar of 0.40 and 1.71 for predicting no change", "least_change_taken_as_resolved": "0.8 eV"}}, "failed": {"a barrier's change between two metals on one substrate": "an error of 0.44 eV, against a bar of 0.40 and 0.38 for predicting no change", "work of separation": "an error in a change of 1.04 J/m², against a bar of 0.45 and 0.54 for predicting no change"}}, "warnings": ["This is the B form of Ta₂O₅, which is made under pressure, and not the form of usual films.", "Nothing tests how far the two crystals would react in time, or whether this interface could be grown. Other faces, endings or oxygen contents can give very different values."], "caution": "Some of these results are doubtful; see the notes after them.", "substrate": {"formula": "Ta2O5", "space_group": "C2/c", "face": "(100)", "cells_in_the_ending": 1, "outer_planes_before_relaxing": "O₂, Ta₂ at 0.8 Å, O₂ at 1.2 Å, O₂ at 2.5 Å", "on_the_relaxed_bare_face": "each element's outermost atom lies at a depth of 0.0 Å for O and 0.8 Å for Ta", "hse06_gap_eV": 4.69, "r2scan_rvv10_gap_without_spin_orbit_coupling_eV": 3.68, "spin_orbit_coupling_included": true, "bare_ionisation_energy_eV": 8.86, "bare_electron_affinity_eV": 4.18}, "film": {"formula": "In", "space_group": "I4/mmm", "face": "(101)", "cells_in_the_ending": 1, "outer_planes_before_relaxing": "In, In at 2.7 Å", "note": "The lattice lengths are the unstrained crystal's, and the bare levels the strained film's.", "bare_work_function_eV": 3.93}, "fit": "6 cells of In(101) on 2 of Ta₂O₅(100), with [1-3-1] along [001], in 53.3 Å² and 114 atoms; the film is strained by −2.9% and −4.0% in the plane and +5.4% along its normal", "values": {"electron_barrier_eV": 0.25, "hole_barrier_eV": 4.44, "work_of_separation_J_per_m2": 0.46, "shortest_distance_across_A": 2.44, "interface_dipole_eV": -0.5}, "standard_errors": {"electron_barrier_eV": 0.2, "hole_barrier_eV": 0.2, "interface_dipole_eV": 0.2}, "definitions": {"electron_barrier_eV": "The substrate's conduction edge less the Fermi level.", "hole_barrier_eV": "The Fermi level less the substrate's valence edge.", "work_of_separation_J_per_m2": "The energy to part the interface into two relaxed slabs, with the film still strained.", "shortest_distance_across_A": "The shortest distance between an atom of the substrate and one of the film.", "interface_dipole_eV": "How far joining raises the film's levels against the substrate's, from where a common vacuum level puts them.", "standard_errors": "Rough allowances for tied endings, a field in a slab, charge in r²SCAN's bands or a semimetal's gap on the k-mesh. They aren't statistical, and leave out the method's own error."}, "search": ["the learned potential PET-MAD, with D3's dispersion, relaxed 32 placings, and has a work of separation of 0.61 J/m² for this one", "Ta₂O₅ ends, before relaxing and in one cell of its face, in O₂, Ta₂ at 0.8 Å, O₂ at 1.2 Å, O₂ at 2.5 Å"], "other_endings": [], "bonding": "shortest distance across 2.44 Å (In–O, the film's atom first); contacts within 1.17 times their covalent radii and 0.7 Å of both atoms' shortest: none", "structure": {"cell_A": [[0.0, 5.511, 0.0], [-9.676, 0.0, 0.0], [0.0, 0.0, 44.8]], "symbols": "O O Ta Ta O O O O O O Ta Ta O O O O Ta Ta O O O O O O Ta Ta O O O O Ta Ta O O O O O O Ta Ta O O O O Ta Ta O O O O O O Ta Ta O O O O Ta Ta O O O O O O Ta Ta O O O O Ta Ta O O O O O O Ta Ta O O In In In In In In In In In In In In In In In In In In In In In In In In In In In In In In", "substrate_atoms": 84, "positions_from_the_learned_potential_A": [[-4.7, 5.14, 6.66], [-0.15, 2.39, 6.65], [-3.76, 3.65, 7.46], [-1.08, 0.89, 7.46], [-2.57, 2.12, 7.47], [-2.28, 4.88, 7.47], [-0.5, 0.99, 9.26], [-4.35, 3.74, 9.26], [-2.14, 2.86, 10.6], [-2.7, 0.11, 10.6], [-1.19, 1.34, 10.99], [-3.64, 4.09, 10.99], [-0.35, 5.05, 11.81], [-4.49, 2.29, 11.81], [-2.07, 1.22, 12.91], [-2.77, 3.98, 12.91], [-1.23, 4.94, 13.73], [-3.61, 2.19, 13.73], [-0.27, 3.41, 14.11], [-4.56, 0.66, 14.11], [-2.88, 2.55, 15.46], [-1.96, 5.3, 15.46], [-4.56, 4.44, 16.8], [-0.27, 1.68, 16.8], [-3.61, 2.91, 17.19], [-1.23, 0.15, 17.19], [-2.77, 1.12, 18.01], [-2.07, 3.88, 18.01], [-4.49, 2.79, 19.13], [-0.35, 0.04, 19.13], [-3.63, 0.98, 19.89], [-1.21, 3.74, 19.89], [-2.7, 4.98, 20.34], [-2.14, 2.22, 20.33], [-0.51, 4.12, 21.68], [-4.33, 1.36, 21.67], [-2.27, 0.23, 23.44], [-2.55, 2.99, 23.44], [-1.08, 4.25, 23.43], [-3.75, 1.5, 23.43], [-0.14, 2.7, 24.33], [-4.69, 5.46, 24.31], [-9.54, 5.14, 6.66], [-4.99, 2.39, 6.65], [-8.6, 3.65, 7.46], [-5.92, 0.89, 7.46], [-7.41, 2.12, 7.47], [-7.12, 4.88, 7.47], [-5.33, 0.99, 9.26], [-9.18, 3.74, 9.26], [-6.98, 2.86, 10.6], [-7.54, 0.11, 10.6], [-6.03, 1.34, 10.99], [-8.48, 4.09, 10.99], [-5.19, 5.05, 11.81], [-9.33, 2.29, 11.81], [-6.91, 1.22, 12.91], [-7.6, 3.98, 12.91], [-6.07, 4.94, 13.73], [-8.44, 2.19, 13.73], [-5.11, 3.41, 14.11], [-9.4, 0.66, 14.11], [-7.72, 2.55, 15.46], [-6.8, 5.3, 15.46], [-9.4, 4.44, 16.8], [-5.11, 1.68, 16.8], [-8.44, 2.91, 17.19], [-6.07, 0.15, 17.19], [-7.6, 1.12, 18.01], [-6.91, 3.88, 18.01], [-9.32, 2.8, 19.13], [-5.19, 0.05, 19.13], [-8.47, 0.98, 19.88], [-6.05, 3.73, 19.87], [-7.54, 4.97, 20.34], [-6.97, 2.22, 20.34], [-5.29, 4.14, 21.63], [-9.22, 1.38, 21.64], [-7.05, 0.34, 23.33], [-7.46, 3.1, 23.31], [-5.94, 4.25, 23.36], [-8.56, 1.5, 23.37], [-5.05, 2.72, 24.2], [-9.45, 5.47, 24.21], [-5.41, 2.96, 38.15], [-7.04, 2.06, 35.35], [-5.45, 1.15, 32.54], [-5.37, 2.97, 29.7], [-4.85, 5.31, 26.64], [-8.63, 2.96, 38.15], [-0.59, 2.06, 35.35], [-8.68, 1.15, 32.54], [-8.56, 2.96, 29.62], [-8.13, 5.22, 26.73], [-7.02, 0.21, 38.15], [-8.66, 4.82, 35.35], [-7.06, 3.9, 32.54], [-6.94, 0.2, 29.73], [-6.57, 2.46, 26.74], [-2.18, 2.96, 38.15], [-3.82, 2.06, 35.35], [-2.23, 1.15, 32.54], [-2.1, 2.99, 29.85], [-1.69, 5.32, 27.04], [-0.57, 0.21, 38.15], [-2.2, 4.82, 35.35], [-0.61, 3.9, 32.54], [-0.46, 0.22, 29.81], [-0.2, 2.53, 26.65], [-3.8, 0.21, 38.15], [-5.43, 4.82, 35.35], [-3.84, 3.9, 32.54], [-3.74, 0.22, 29.75], [-3.36, 2.58, 27.07]], "relaxed_positions_A": [[-4.7, 5.14, 6.66], [-0.15, 2.39, 6.65], [-3.76, 3.65, 7.46], [-1.08, 0.89, 7.46], [-2.57, 2.12, 7.47], [-2.28, 4.88, 7.47], [-0.5, 0.99, 9.26], [-4.35, 3.74, 9.26], [-2.14, 2.86, 10.6], [-2.7, 0.11, 10.6], [-1.19, 1.34, 10.99], [-3.64, 4.09, 10.99], [-0.35, 5.05, 11.81], [-4.49, 2.29, 11.81], [-2.07, 1.22, 12.91], [-2.77, 3.98, 12.91], [-1.23, 4.94, 13.73], [-3.61, 2.19, 13.73], [-0.27, 3.41, 14.11], [-4.56, 0.66, 14.11], [-2.88, 2.55, 15.46], [-1.96, 5.3, 15.46], [-4.56, 4.44, 16.8], [-0.27, 1.68, 16.8], [-3.61, 2.91, 17.19], [-1.23, 0.15, 17.19], [-2.77, 1.12, 18.01], [-2.07, 3.88, 18.01], [-4.49, 2.81, 19.12], [-0.35, 0.06, 19.12], [-3.64, 1.02, 19.92], [-1.2, 3.77, 19.92], [-2.69, 5.0, 20.32], [-2.14, 2.25, 20.32], [-0.5, 4.11, 21.68], [-4.33, 1.36, 21.68], [-2.27, 0.23, 23.4], [-2.56, 2.99, 23.43], [-1.09, 4.25, 23.46], [-3.75, 1.49, 23.46], [-0.15, 2.7, 24.3], [-4.68, 5.45, 24.29], [-9.54, 5.14, 6.66], [-4.99, 2.39, 6.65], [-8.6, 3.65, 7.46], [-5.92, 0.89, 7.46], [-7.41, 2.12, 7.47], [-7.12, 4.88, 7.47], [-5.33, 0.99, 9.26], [-9.18, 3.74, 9.26], [-6.98, 2.86, 10.6], [-7.54, 0.11, 10.6], [-6.03, 1.34, 10.99], [-8.48, 4.09, 10.99], [-5.19, 5.05, 11.81], [-9.33, 2.29, 11.81], [-6.91, 1.22, 12.91], [-7.6, 3.98, 12.91], [-6.07, 4.94, 13.73], [-8.44, 2.19, 13.73], [-5.11, 3.41, 14.11], [-9.4, 0.66, 14.11], [-7.72, 2.55, 15.46], [-6.8, 5.3, 15.46], [-9.4, 4.44, 16.8], [-5.11, 1.68, 16.8], [-8.44, 2.91, 17.19], [-6.07, 0.15, 17.19], [-7.6, 1.12, 18.01], [-6.91, 3.88, 18.01], [-9.32, 2.82, 19.12], [-5.19, 0.06, 19.12], [-8.48, 1.01, 19.9], [-6.04, 3.77, 19.9], [-7.54, 5.0, 20.33], [-6.98, 2.24, 20.33], [-5.29, 4.14, 21.64], [-9.22, 1.38, 21.64], [-7.05, 0.34, 23.33], [-7.46, 3.09, 23.29], [-5.95, 4.25, 23.38], [-8.57, 1.5, 23.39], [-5.07, 2.71, 24.19], [-9.45, 5.46, 24.19], [-5.4, 2.77, 38.37], [-7.04, 1.87, 35.57], [-5.45, 0.96, 32.76], [-5.41, 3.02, 29.81], [-4.84, 5.26, 26.72], [-8.63, 2.77, 38.37], [-0.59, 1.87, 35.57], [-8.67, 0.96, 32.76], [-8.6, 3.03, 29.8], [-8.08, 5.22, 26.82], [-7.02, 0.02, 38.37], [-8.65, 4.63, 35.57], [-7.06, 3.71, 32.76], [-7.01, 0.27, 29.77], [-6.5, 2.46, 26.78], [-2.18, 2.77, 38.37], [-3.81, 1.87, 35.57], [-2.22, 0.96, 32.76], [-2.17, 3.04, 29.85], [-1.64, 5.26, 26.98], [-0.57, 0.02, 38.37], [-2.2, 4.63, 35.57], [-0.61, 3.71, 32.76], [-0.56, 0.28, 29.89], [-0.08, 2.5, 26.73], [-3.79, 0.02, 38.37], [-5.42, 4.63, 35.57], [-3.83, 3.71, 32.76], [-3.78, 0.28, 29.84], [-3.27, 2.51, 26.97]], "largest_force_eV_per_A": 0.054}, "notes_on_the_results": {"known_limit": "Against measurements of liquid metals on crystals with a gap, this method's works of separation did worse than predicting no change. They are those of ideal, clean faces, and can be many times the measured ones, above all on diamond, SiC and nitrides. Our DFT code often warns that a k-mesh, which is shifted off Γ, lacks the crystal's symmetry. For 107 bulk crystals with that warning, the HSE06 gaps were within 0.1 eV of VASP's. Its effect on the slabs is untested. ", "warnings": ["The Fermi level has reached r²SCAN's own conduction band, whose carriers hold it back, so the barriers are less sure. The edges are read just behind the relaxed atoms.", "The calculated cell of In differs in shape from its measured one by over 5%, so the fit and the strains may not be the real crystal's."]}, "run_times": ["structure search with the learned potential PET-MAD and D3 (114 atoms): 229 s on 16 vCPUs (AMD EPYC).", "r²SCAN+rVV10 potentials and edges of a bulk crystal in our DFT code (14 atoms): 9 s on 16 vCPUs (Intel Xeon).", "HSE06 band edges of a bulk crystal in our DFT code (14 atoms): 10 s on 16 vCPUs (AMD EPYC).", "r²SCAN+rVV10 relaxation of a slab in our DFT code, 3 runs (30 to 114 atoms): 42 to 231 s each on 16 vCPUs (Intel Xeon).", "r²SCAN+rVV10 single point of a slab in our DFT code, 3 runs (30 to 114 atoms): 41 to 290 s each on 16 vCPUs (Intel Xeon)."]}